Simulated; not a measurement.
{"material": "amorphous HfSiO₄", "defect": "Ba in place of Hf", "method": "These results are calculated by density functional theory, in the hybrid HSE06 unless a key names another functional. The film is modelled by 6 periodic cells, with no surface, which were chosen from 8 for a low energy, a wide gap and few dangling bonds. First the learned potential PET-MAD-S 1.6 quenched them from the melt at about 70 K/ps, with springs to keep hot anions from pairing. r²SCAN then aged each by keeping whichever of over 100 local disturbances lowered it, and r²SCAN+rVV10 relaxed it to zero stress. Plain r²SCAN then relaxed its atoms once more. Each site is a random Hf atom of a cell. The film only relaxes about the defect, and isn't melted or annealed with it, so an impurity that was there during growth may be bonded otherwise. Our plane-wave PAW DFT code relaxed each charge at fixed volume and spin, first in r²SCAN (500 eV) from distorted starts and from the neighbouring charges' structures, and then in HSE06 (450 eV) from the best of those, at Γ. Spin–orbit coupling and zero-point motion are left out. Charged cells have Kumagai and Oba's correction, and vertical levels that of Gake et al., both in our own code, with the film's dielectric constants from perturbation theory in r²SCAN, at Γ in one to three of its cells.", "known_error": "In our tests, mostly on vacancies, H and main-group guests in oxides and nitrides, a site's thermodynamic level in HSE06 moved by 0.05 eV in VASP at the same structures (root mean square), by 0.2 in a cell four times as large, and by 0.2 with 60% more starts, which moved a mean of six sites by 0.1. Most hardly moved, and a few by 1 eV or more. Those starts moved HSE06's vertical levels by 0.4 eV, and formation energies in both HSE06 and r²SCAN by 0.2, apart from two sites in Si₃N₄. Where we compared them, HSE06's gaps of such cells lay from about 1.5 eV under measured ones (SiO₂ and AlN) to about 1 over (Nb₂O₅), so whether a level near an edge is in a real film's gap isn't settled.", "check_against_measurements": "In HSE06, eleven vertical levels in amorphous oxides were 0.9 eV from measured absorption, photoemission and detrapping energies (root mean square), which misses our bar of 0.6, though an absorption also has the attraction that these leave out. The error in a change was 1.2 eV, against 2.1 for predicting none. HSE06's thermodynamic levels in two silicate glasses failed against redox potentials in melts: under 80% of pairs were in order, and changes were worse than predicting none. A melt compensates each charge and these cells don't, and the errors follow the defect's charge, by about 1 eV for each unit.", "warnings": [], "definitions": "A level is the Fermi level at which two relaxed charges are equal in energy, whatever barrier lies between them. A vertical level keeps the atoms of its first charge, and has no attraction between electron and hole. Each method's edges are its own highest filled and lowest empty levels of the same cell with nothing added. They can be tail states, and they and the film's own traps can lie on the miscoordinated atoms that a fast quench leaves. U is the level at which a charge gains an electron less that at which it loses one. It is given only at sites where every carrier is on or beside the defect, and the spin on the Ba changes in both steps with no bond between anions made or broken, so its mean needn't be the difference of the mean levels. A carrier counts as spread if under about half of it lies in a sphere of 15 atoms' volume. So small a cell can't hold a shallow, hydrogen-like state. A state with no unpaired electron is spin-restricted. Each method has its own state of each charge, which is the lowest that it found, except that one with a spread carrier has to be 0.7 eV lower to count, and one with a carrier trapped elsewhere 0.5 eV. Charges that weren't tried can be lower, as the film itself can trap further carriers. A bond is any contact within 0.45 Å of the covalent radii's sum that no third atom bridges at over 80°. Formation energies have the Fermi level at the method's own valence edge, and exchange atoms with bcc Ba and hcp Hf. They leave out what the glass itself gained, where undoing the defect shows a gain. If the Ba held all the change, its formal valence would be the charge plus 4.", "charges_tried": ["0", "−1", "−2"], "sites": 6, "levels": [{"charges": "0/−1", "above_valence_edge_in_hse06_ev": {"mean": 2.23, "standard_deviation": 0.21, "sites": 6}, "below_conduction_edge_in_hse06_ev": {"mean": 3.71, "standard_deviation": 0.27, "sites": 6}, "above_valence_edge_by_site_in_hse06_ev": [2.15, 2.03, 1.97, 2.4, 2.31, 2.52], "above_valence_edge_in_r2scan_ev": {"mean": 1.26, "standard_deviation": 0.28, "sites": 6}, "notes_on_hse06": ["At all 6 sites the spin changes on the atoms beside the Ba, and hardly on the Ba itself."]}, {"charges": "−1/−2", "above_valence_edge_in_hse06_ev": {"mean": 1.56, "standard_deviation": 0.37, "sites": 6}, "below_conduction_edge_in_hse06_ev": {"mean": 4.38, "standard_deviation": 0.41, "sites": 6}, "above_valence_edge_by_site_in_hse06_ev": [2.22, 1.1, 1.5, 1.65, 1.46, 1.41], "above_valence_edge_in_r2scan_ev": {"mean": 0.79, "standard_deviation": 0.35, "sites": 6}, "notes_on_hse06": ["At all 6 sites the spin changes on the atoms beside the Ba, and hardly on the Ba itself."]}, {"charges": "0/−2", "above_valence_edge_in_hse06_ev": {"mean": 1.89, "standard_deviation": 0.22, "sites": 6}, "below_conduction_edge_in_hse06_ev": {"mean": 4.05, "standard_deviation": 0.28, "sites": 6}, "above_valence_edge_by_site_in_hse06_ev": [2.18, 1.57, 1.74, 2.03, 1.88, 1.96], "above_valence_edge_in_r2scan_ev": {"mean": 1.03, "standard_deviation": 0.2, "sites": 6}}], "vertical_levels": [{"from_charge": "−1", "to_charge": "0", "above_valence_edge_in_hse06_ev": {"mean": 0.36, "sites": 1}, "below_conduction_edge_in_hse06_ev": {"mean": 5.52, "sites": 1}, "above_valence_edge_by_site_in_hse06_ev": [0.36, null, null, null, null, null], "notes_on_hse06": ["At 5 of the 6 sites there is no value, as a carrier lay away from the defect, the orbital nearest the gap wasn't the defect's, the changed state wasn't found on it, or a calculation failed. The mean leaves such sites out."]}, {"from_charge": "−1", "to_charge": "−2", "above_valence_edge_in_hse06_ev": {"mean": 3.58, "standard_deviation": 0.21, "sites": 6}, "below_conduction_edge_in_hse06_ev": {"mean": 2.36, "standard_deviation": 0.2, "sites": 6}, "above_valence_edge_by_site_in_hse06_ev": [3.64, 3.85, 3.42, 3.77, 3.4, 3.37]}, {"from_charge": "−2", "to_charge": "−1", "above_valence_edge_in_hse06_ev": {"mean": 0.65, "standard_deviation": 0.62, "sites": 2}, "below_conduction_edge_in_hse06_ev": {"mean": 5.26, "standard_deviation": 0.66, "sites": 2}, "above_valence_edge_by_site_in_hse06_ev": [1.09, null, null, 0.21, null, null], "notes_on_hse06": ["At 4 of the 6 sites there is no value, as a carrier lay away from the defect, the orbital nearest the gap wasn't the defect's, the changed state wasn't found on it, or a calculation failed. The mean leaves such sites out."]}], "states_in_hse06": [{"charge": "0", "sites_by_where_its_carriers_lie": {"on or beside the defect": 6}, "sites_where_it_is_the_lowest_of_the_charges_tried_somewhere_in_the_gap": 6, "sites_by_unpaired_electrons": {"0": 6}, "sites_with_a_new_bond_between_anions": {"O–O": 6}, "bonds_of_the_added_Ba": {"O": {"mean_number": 8.3, "mean_length_angstrom": 2.78}}, "formation_energy_in_r2scan_ev": {"mean": 4.89, "standard_deviation": 0.72, "sites": 6}}, {"charge": "−1", "sites_by_where_its_carriers_lie": {"on or beside the defect": 6}, "sites_where_it_is_the_lowest_of_the_charges_tried_somewhere_in_the_gap": 1, "sites_by_unpaired_electrons": {"1": 6}, "sites_by_element_with_most_spin": {"O": 6}, "spin_on_the_added_Ba_where_the_state_has_unpaired_electrons": {"mean": 0.0, "standard_deviation": 0.0, "sites": 6}, "bonds_of_the_added_Ba": {"O": {"mean_number": 9.2, "mean_length_angstrom": 2.81}}, "formation_energy_in_r2scan_ev": {"mean": 6.15, "standard_deviation": 0.71, "sites": 6}}, {"charge": "−2", "sites_where_it_is_the_lowest_of_the_charges_tried_somewhere_in_the_gap": 6, "sites_by_unpaired_electrons": {"0": 6}, "bonds_of_the_added_Ba": {"O": {"mean_number": 8.7, "mean_length_angstrom": 2.79}}, "formation_energy_in_r2scan_ev": {"mean": 6.95, "standard_deviation": 0.98, "sites": 6}}], "film": {"cells": 6, "atoms_in_a_cell": {"Hf": 18, "O": 72, "Si": 18}, "atoms_of_all_its_cells_by_number_of_bonds_in_r2scan": {"Hf": {"5": 20, "6": 59, "7": 25, "8": 4}, "O": {"2": 219, "3": 196, "4": 17}, "Si": {"4": 107, "5": 1}}, "density_in_r2scan_rvv10_g_per_cm3": 5.42, "static_dielectric_constant_in_r2scan": 9.19, "electronic_dielectric_constant_in_r2scan": 3.09, "gap_in_hse06_ev": 5.94, "gap_in_r2scan_ev": 4.77, "cells_found_to_trap_one_hole_stably_with_nothing_added_in_hse06": "6 of 6", "level_of_that_hole_above_valence_edge_in_hse06_ev": {"mean": 0.82, "standard_deviation": 0.19, "sites": 6}, "cells_found_to_trap_one_electron_stably_with_nothing_added_in_hse06": "6 of 6", "level_of_that_electron_above_valence_edge_in_hse06_ev": {"mean": 5.36, "standard_deviation": 0.13, "sites": 6}}, "run_times": ["a batch of r²SCAN relaxations in our DFT code, 102 runs (108 atoms): 13 to 901 s each on 16 vCPUs (AMD EPYC, Intel Xeon).", "a batch of HSE06 relaxations in our DFT code, 44 runs (108 atoms): 52 to 1,963 s each on 16 vCPUs (AMD EPYC, Intel Xeon).", "a batch of HSE06 single points in our DFT code, 6 runs (108 atoms): 39 to 385 s each on 16 vCPUs (AMD EPYC)."]}